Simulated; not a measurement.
{"formula": "RhPdPt4", "space_group": "Fddd", "property": "relaxed structure and formation energy", "method": {"name": "r²SCAN", "program": "dft", "known_error": "On alloys and other crystals with few anions or none in our tests, it missed measured formation enthalpies by 0.05 eV per atom and volumes by 1.5% on average. Its competing phases and elements may have used any of our builds. Put on one zero, their energies agreed within 0.13 meV per atom in nine of ten, but about one magnetic run in fifty ended in another state."}, "notes": ["A learned potential took the relaxation's first steps, and DFT finished it. No distortion of lower symmetry was looked for, except any that an order of spins or orbitals brings, so the crystal may be unstable against one.", "The values with spin–orbit coupling rest on a further run, with no atom moved and the spins started along c. All the others leave it out.", "The hull is built from a list of measured and predicted phases of these elements, in the same method. Most of those were relaxed by a learned potential and then loosely by DFT, which in a few left the potential's cell as it was.", "In our tests the cohesive energies of 22 transition metals missed by 0.4 eV per atom on average, and a compound carries its elements' errors in proportion.", "The states at the Fermi level are averaged over about 0.1 eV.", "A label such as Pt1 counts that element's sites, in the structure's order.", "The formation energy is relative to fcc Rh, fcc Pd (ferromagnetic in r²SCAN, unlike the real metal; the moments lower that metal by about 10 meV per Pd atom) and fcc Pt.", "Our list of phases has no other structure of this formula, so none was compared.", "The magnetic orders were compared without spin–orbit coupling, which is strong on Rh, and can change which is lowest.", "r²SCAN can give a metal moments that are too large, or that the real one lacks, and can choose the wrong order."], "structure": {"origin_choice": 2, "cell": {"a": 5.519, "b": 7.856, "c": 16.618}, "sites": [["Rh", "8a", 0.125, 0.125, 0.125], ["Pd", "8b", 0.125, 0.125, 0.625], ["Pt", "16g", 0.125, 0.125, 0.2911], ["Pt", "16g", 0.125, 0.125, 0.4569]], "relaxed_in": "r²SCAN", "before_relaxation": {"source": "a calculated one from the Alexandria database", "space_group": "Fddd", "origin_choice": 2, "cell": {"a": 5.613, "b": 7.862, "c": 16.688}, "sites": [["Rh", "8a", 0.125, 0.125, 0.125], ["Pd", "8b", 0.125, 0.125, 0.625], ["Pt", "16g", 0.125, 0.125, 0.2905], ["Pt", "16g", 0.125, 0.125, 0.4565]]}}, "values": {"formation_energy_eV_per_atom": -0.019, "energy_above_hull_meV_per_atom": 14, "cohesive_energy_eV_per_atom": 5.4, "band_gap_eV": 0.0, "states_at_fermi_level_per_eV_per_atom": 1.43, "unenhanced_sommerfeld_coefficient_mJ_per_K2_per_mol_of_atoms": 3.36, "density_g_per_cm3": 18.25, "volume_Å3_per_atom": 15.01, "magnetic_order": "ferromagnetic", "kind_of_order_is_decided_in_this_method": true, "net_moment_μB_per_formula_unit": 2.52, "formation_energy_with_spin_orbit_eV_per_atom": -0.02, "band_gap_with_spin_orbit_eV": 0.0, "states_at_fermi_level_with_spin_orbit_per_eV_per_atom": 1.52, "dimensions_of_bonding": 3, "is_polar": false, "nearest_neighbours_Å": {"Pd–Pt": 2.76, "Pt–Pt": 2.76, "Rh–Pt": 2.76}, "neighbours": {"Rh": "10 Pt (6 at 2.76 and 4 at 2.78 Å) and 2 Pd at 2.76 Å [cuboctahedron]", "Pd": "10 Pt (4 at 2.76, 4 at 2.78 and 2 at 2.79 Å) and 2 Rh at 2.76 Å [cuboctahedron]", "Pt1": "7 Pt (5 at 2.76 and 2 at 2.78 Å), 3 Rh (1 at 2.76 and 2 at 2.78 Å) and 2 Pd at 2.78 Å [cuboctahedron]", "Pt2": "7 Pt (3 at 2.76, 2 at 2.78 and 2 at 2.79 Å), 2 Rh at 2.76 Å and 3 Pd (2 at 2.76 and 1 at 2.79 Å) [cuboctahedron]"}, "lowest_mixture_of_other_formulas": [{"formula": "RhPdPt6", "space_group": "P4/mmm", "share_of_atoms": 0.667, "formation_energy_eV_per_atom": -0.033, "structure_is_from": "Alexandria"}, {"formula": "PdPt", "space_group": "R-3m", "share_of_atoms": 0.167, "formation_energy_eV_per_atom": -0.04, "structure_is_from": "the Materials Project"}, {"formula": "RhPt", "space_group": "I4_1/amd", "share_of_atoms": 0.167, "formation_energy_eV_per_atom": -0.029, "structure_is_from": "Alexandria"}], "energy_above_that_mixture_meV_per_atom": 14}, "run_times": {"relaxation_and_ground_state": ["The learned potential PET-MAD, first guess at the structure, which DFT may not use (12 atoms): 15 s on 4 vCPUs (AMD EPYC).", "r²SCAN single point, 3 runs (12 atoms): from 12 s (48 k-points, spin-polarised) to 37 s (495 k-points) on 4 vCPUs (AMD EPYC), summing to 64 s.", "r²SCAN single point, 11 runs (spin-polarised): from 12 s (12 atoms, 256 k-points, light settings) to 50 s (24 atoms, 144 k-points, light settings) on 16 vCPUs (AMD EPYC), summing to 4.2 min.", "r²SCAN relaxation, 5 runs (12 atoms): from 11 s (495 k-points, 5 steps) to 84 s (240 k-points, spin-polarised, 6 steps) on 16 vCPUs (AMD EPYC), summing to 2.7 min.", "r²SCAN single point, 2 runs (24 atoms, spin-polarised, light settings): 97 s (128 k-points) and 1.7 min (144 k-points) on 16 vCPUs (AMD EPYC).", "r²SCAN relaxation (12 atoms, 240 k-points, spin-polarised, 6 steps): 4.5 min on 16 vCPUs (AMD EPYC).", "r²SCAN single point with band energies (12 atoms, 495 k-points, bands at 206 k-points, spin-polarised): 45 s on 16 vCPUs (AMD EPYC).", "r²SCAN single point with density of states (12 atoms, 96 k-points, 768-point k-mesh for the density of states, spin-polarised): 21 s on 16 vCPUs (AMD EPYC).", "r²SCAN+SOC single point with density of states (12 atoms, 96 k-points, 768-point k-mesh for the density of states): 59 s on 16 vCPUs (AMD EPYC).", "Together these used 4.6 vCPU-hours."]}}